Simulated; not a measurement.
{"material": "amorphous Si₅Te₅₀S₄₅", "nominal_atomic_percent": {"S": 45.0, "Si": 5.0, "Te": 50.0}, "how_its_cells_were_made": "A learned potential (a NEP) cooled 6 melts of about 100 atoms (starting temperature 1200 K) at 0.7 K/ps, under 0.3 GPa, and another, PET-MAD, annealed them. VASP, in r²SCAN+rVV10 without spin, then relaxed each glass's atoms and volume at 0 K. The melts were cooled under a load, which was chosen to bring six trial glasses near their measured densities. So fast a quench leaves more disorder than a real glass has, and the composition may really crystallise or unmix.", "cell": "Number 6 of 6. One cell's values scatter about the glass's.", "atoms_in_the_cell": {"S": 45, "Si": 5, "Te": 50}, "structure": {"method": "A learned potential's quench, last relaxed in r²SCAN+rVV10 by our DFT code.", "cubic_cell_side_angstrom": 14.659, "positions_angstrom": {"S": [[11.35, 6.71, 13.72], [6.41, 10.35, 9.52], [13.26, 12.99, 8.09], [10.66, 8.79, 10.9], [11.65, 10.51, 4.27], [11.44, 2.48, 9.9], [11.36, 6.96, 4.36], [8.22, 12.31, 4.74], [10.2, 4.54, 7.7], [5.89, 0.3, 5.64], [11.68, 9.76, 9.47], [7.68, 13.67, 9.92], [4.66, 11.8, 4.27], [14.22, 5.04, 12.29], [2.06, 3.61, 6.11], [11.75, 14.56, 3.47], [2.32, 9.99, 12.93], [1.08, 14.42, 13.07], [3.4, 9.07, 11.46], [1.49, 12.41, 5.9], [5.21, 11.84, 0.06], [1.61, 10.62, 2.47], [2.81, 9.96, 9.66], [11.96, 4.36, 6.67], [8.01, 6.25, 11.39], [3.19, 0.48, 3.98], [3.35, 9.32, 5.93], [0.51, 4.38, 5.0], [6.29, 0.82, 7.54], [3.4, 5.88, 8.32], [8.0, 11.51, 12.51], [4.82, 7.34, 8.83], [8.27, 12.04, 6.76], [0.64, 8.84, 13.34], [4.12, 12.49, 7.7], [3.35, 6.31, 13.51], [7.21, 3.24, 3.81], [4.93, 8.69, 2.66], [9.92, 2.67, 8.53], [10.25, 12.04, 7.28], [6.09, 8.67, 13.59], [4.71, 12.62, 11.08], [8.2, 10.27, 1.0], [6.84, 9.37, 5.51], [6.55, 6.65, 8.02]], "Si": [[3.39, 11.44, 5.94], [6.74, 11.99, 10.87], [6.81, 10.61, 14.06], [4.48, 11.28, 9.42], [4.97, 9.68, 4.54]], "Te": [[9.07, 4.82, 4.12], [4.49, 3.0, 1.34], [14.43, 8.31, 2.77], [8.37, 7.6, 13.32], [5.95, 4.77, 11.69], [1.43, 14.63, 2.45], [3.58, 6.53, 2.96], [6.43, 3.32, 7.67], [12.0, 11.0, 1.25], [0.44, 12.19, 3.63], [11.44, 9.94, 13.17], [13.45, 2.3, 0.5], [6.85, 0.73, 13.42], [1.58, 7.67, 0.75], [0.41, 13.45, 9.71], [12.95, 5.88, 2.74], [6.32, 6.98, 5.6], [2.91, 3.65, 11.8], [6.7, 2.23, 10.93], [9.25, 12.45, 1.23], [13.74, 0.59, 4.89], [12.11, 5.84, 11.67], [6.49, 13.52, 1.35], [2.05, 1.14, 6.15], [8.04, 0.07, 4.47], [11.29, 9.93, 6.63], [10.04, 13.63, 10.45], [0.69, 1.53, 9.12], [10.5, 4.31, 0.38], [3.4, 1.72, 9.9], [8.61, 6.03, 1.58], [9.24, 1.91, 1.36], [14.1, 1.47, 12.62], [14.33, 7.42, 7.24], [12.99, 11.8, 11.64], [10.85, 2.33, 3.57], [13.81, 4.9, 8.26], [14.65, 12.36, 13.84], [5.34, 3.82, 5.25], [10.04, 0.3, 12.86], [10.46, 3.13, 12.07], [4.94, 5.7, 0.4], [14.06, 9.06, 9.4], [0.34, 4.73, 0.51], [12.95, 13.68, 1.18], [4.1, 1.3, 13.93], [12.44, 0.46, 7.33], [10.33, 8.78, 3.17], [1.77, 3.89, 2.84], [1.83, 5.72, 10.15]]}}, "density": {"method": "The volume that VASP's r²SCAN+rVV10 gave after the learned potential's quench.", "known_error": "It was about 4% under the measured density in 32 chalcogenide glasses and films.", "g_per_cm3": 4.2}, "thermal_conductivity": {"method": "Calculated by the harmonic theory of Allen and Feldman, in r²SCAN+rVV10 without spin, by our plane-wave PAW DFT code. That relaxed the cell's atoms again at its volume, to 0.003 eV/Å, and found its force constants by perturbation theory, at 300 eV and Γ. They were interpolated to 4×4×4 wavevectors. The long-ranged forces of the Born charges are left out in this cell, where the filled and empty levels at that k-point, which may be a defect's, lie within 0.5 eV, and the levels there are smeared by 0.05 eV. A mode's diffusivity sums its couplings to the others by the heat flux, and we gave that sum's delta function a Gaussian's standard deviation of 0.39 meV, which is four spacings of the lower half of the modes. The modes have Bose–Einstein statistics, and the structure is frozen at every temperature. Anharmonicity, the long free paths of sound waves, any electrons' heat and a film's interfaces are left out.", "known_error": "It usually reads low, and it failed its check on changes. For about 35 chalcogenide glasses and films at room temperature, it gave a median of about 0.75 of the measured value, and 0.6 to 1.15 for eight in ten. Most bulk selenides read about 0.7, as did Ge₂Sb₂Te₅, the best-measured film, while one laboratory's films and two Te-rich glasses mostly read high. It followed the changes among bulk Ge–Ga–Se glasses, but among like tellurides it did worse than assuming none. Other temperatures are unchecked, and many such glasses soften or crystallise below 600 K.", "at_300_k_w_per_m_k": 0.136, "along_x_y_and_z_at_300_k_w_per_m_k": [0.114, 0.146, 0.147], "by_temperature_w_per_m_k": {"100 K": 0.126, "150 K": 0.132, "200 K": 0.134, "250 K": 0.135, "300 K": 0.136, "400 K": 0.136, "500 K": 0.137, "600 K": 0.137}}, "run_times": ["r²SCAN+rVV10 relaxation, perturbation theory and Allen–Feldman sums in our DFT code (100 atoms): 1,021 s on 16 vCPUs (AMD EPYC)."]}